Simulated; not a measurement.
{"formula": "Ta3MoCr8", "space_group": "P3m1", "property": "orbital make-up of the electronic states", "method": {"name": "r²SCAN, with Löwdin's projections of the states", "program": "our DFT code", "known_error": "In our tests on 61 crystals, our DFT code and VASP agreed within 0.05 eV on a centre and 1 point on a share nine times in ten, but another choice of orbitals often changes a share by 10 to 60% of itself, and typically moves a centre by 0.1 eV, or by 0.3 for an early metal's d and 0.7 for a metal's p."}, "notes": ["Our DFT code projects the states on free atoms' orbitals, made orthogonal by Löwdin's method, and our own script averages over energy, so counts and shares are approximate.", "A shell's centre is the mean energy of the middle 80% of its filled states, over all its element's atoms, and its marks are the means around their 10% and 90% points. Its count includes its share of the bonds, so a formally empty shell has one too.", "Energies are from the Fermi level, and states are counted down to −17 eV. A shell may have gaps between its marks, so its centre is a mean and needn't be a level. Weight in a distant band can pull a mark far out, and the centre too.", "Densities of states are of both spins, and are converged to about 5%, except beside narrow peaks and in dips. Those at the Fermi level are averaged over about 0.1 eV, so beside a steep edge they take in its tail.", "The rest of the states lies in shells that aren't named, such as most elements' outer s, or in no orbital, as between the atoms. Most metals' empty p shells aren't projected on, so their neighbours' counts and shares take in part of that weight.", "These states are calculated without spin–orbit coupling, which would split Ta 5d.", "The remaining notes are on the crystal's structure and ground state.", "r²SCAN puts the magnetic metals Cr, Fe and Co too low in energy beside many of their compounds, so one that has been made can seem unstable, most of all where that element is among its competing phases."], "values": {"filled_shells": {"Ta 5d": {"electrons_per_atom": 3.9, "centre_eV": -2.52, "lower_mark_eV": -4.4, "upper_mark_eV": -1.0}, "Mo 4d": {"electrons_per_atom": 5.2, "centre_eV": -2.6, "lower_mark_eV": -4.4, "upper_mark_eV": -1.0}, "Cr 3d": {"electrons_per_atom": 5.2, "centre_eV": -2.17, "lower_mark_eV": -4.1, "upper_mark_eV": -0.7}}, "states_at_the_fermi_level_per_eV_per_atom": 1.0, "mean_states_per_eV_per_atom_in_ranges_from_the_fermi_level": {"−1.5 to 0 eV": 0.88, "−0.3 to 0 eV": 0.82, "0 to 0.3 eV": 1.23, "0 to 1.5 eV": 1.27}, "shares_at_the_fermi_level_percent": {"Cr 3d": 67, "Ta 5d": 17, "Mo 4d": 10, "the rest": 6}, "states_at_the_fermi_level_per_eV_per_atom_of_its_element": {"Ta 5d": 0.67, "Mo 4d": 1.25, "Cr 3d": 1.0}}, "structure": {"cell": {"a": 4.851, "c": 7.947}, "sites": [["Ta", "1a", 0, 0, 0], ["Ta", "1a", 0, 0, 0.3832], ["Ta", "1b", "1/3", "2/3", 0.5054], ["Mo", "1b", "1/3", "2/3", 0.8864], ["Cr", "1c", "2/3", "1/3", 0.4454], ["Cr", "1c", "2/3", "1/3", 0.9421], ["Cr", "3d", 0.4966, 0.5034, 0.1927], ["Cr", "3d", 0.8365, 0.1635, 0.6948]], "relaxed_in": "r²SCAN", "starting_structure": "a calculated one from the Alexandria database"}, "ground_state": {"method": "r²SCAN", "program": "our DFT code", "energy_above_hull_meV_per_atom": 179, "magnetic_order": "none"}, "notes_on_the_results": {"notes": ["Within 1.5 eV of the Fermi level the density of states, per eV and atom and averaged over about 0.1 eV, is highest (1.75) at +1.45 eV. Within 1.5 eV of the Fermi level it is lowest (0.57) at −0.75 eV."]}, "run_times": {"this_property": ["Our DFT code, r²SCAN single point with density of states (12 atoms, 405 k-points, 2,304-point k-mesh for the density of states): 41 s on 16 vCPUs (AMD EPYC)."]}}